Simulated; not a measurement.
{"formula": "V4MoSb4", "space_group": "I4/m", "property": "electric field gradients and quadrupole couplings", "method": {"name": "r²SCAN", "program": "dft", "known_error": "In our tests on 74 crystals, none a known magnet or with a U, 83 quadrupole couplings lay typically 10% from the measured ones, but small ones can be far off, and in four salts with nearly degenerate d orbitals Fe's Mössbauer splittings were mostly 1.6 to 3 times too large."}, "notes": ["The gradients are for atoms at rest. Vzz is the tensor's principal value of largest size. A coupling is the size of eQVzz/h, for the isotope's tabulated quadrupole moment Q (Stone, IAEA, INDC(NDS)-0833, 2021).", "Spin–orbit coupling is left out, which can move the gradients at and beside Sb. In our tests it moved some heavy elements' by next to nothing, and Bi's in Bi₂Se₃ by over half.", "The gradients are those of the magnetic state, whose order, uneven filling of the orbitals or slight distortion can give a site a gradient or an asymmetry that the structure's symmetry forbids. Where it makes a site's atoms differ, the largest is given. An NQR line leaves out the hyperfine field of that order, which would split it.", "The remaining notes are on the crystal's structure and ground state.", "r²SCAN can give a metal moments that are too large, or that the real one lacks, and can choose the wrong order."], "caution": "Some of these results are doubtful; see the notes after them.", "values": {"sites": {"V": {"Vzz_1e21_V_per_m2": 1.85, "asymmetry": 0.95, "isotope": "51V", "quadrupole_coupling_size_MHz": 2.32, "highest_NQR_line_MHz": 0.449}, "Mo": {"Vzz_1e21_V_per_m2": -5.34, "asymmetry": 0.0, "isotope": "95Mo", "quadrupole_coupling_size_MHz": 2.84, "highest_NQR_line_MHz": 0.851}, "Sb": {"Vzz_1e21_V_per_m2": -15.3, "asymmetry": 0.25, "Vzz_axis": "at right angles to c", "isotope": "121Sb", "quadrupole_coupling_size_MHz": 201, "highest_NQR_line_MHz": 59.6}}}, "structure": {"cell": {"a": 10.113, "c": 3.444}, "sites": [["V", "8h", 0.3166, 0.3895, 0], ["Mo", "2a", 0, 0, 0], ["Sb", "8h", 0.067, 0.287, 0]], "relaxed_in": "r²SCAN", "starting_structure": "a calculated one, made by putting other elements into a structure from the Materials Project or the Crystallography Open Database and relaxing it with the learned potential PET-OMat"}, "ground_state": {"method": "r²SCAN", "program": "dft", "energy_above_hull_meV_per_atom": 60, "magnetic_order": "antiferromagnetic"}, "notes_on_the_results": {"notes": ["By Löwdin's projections, Sb's p orbital along the axis of Vzz holds 1.30 electrons, and the two across it 1.15 each on average. These counts move charge from anions to cations, so they compare only between sites with like neighbours, and to about 0.03 electron. In our tests an imbalance of under 0.2 electron followed the gradient poorly.", "At V and Mo, a coarser mesh of k-points may change the gradient by up to a quarter, or by 0.04 × 10²¹ V/m² where it is small.", "Where the asymmetry is near 1, Vzz's sign and axis say little."]}, "run_times": {"this_property": ["r²SCAN single point with electric field gradients, 2 runs (18 atoms, spin-polarised): 62 s (252 k-points) and 1.7 min (550 k-points) on 16 vCPUs (AMD EPYC).", "r²SCAN single point (18 atoms, 252 k-points, spin-polarised): 82 s on 16 vCPUs (AMD EPYC).", "Together these used 66 vCPU-minutes."]}}